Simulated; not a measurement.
{"formula": "Y2SnTe", "space_group": "P4/mmm", "property": "optical response and colour of a metal", "method": {"name": "r²SCAN+rVV10", "program": "dft", "known_error": "In our tests on 21 metals, its reflectance near 633 nm missed the measured one by 4 percentage points in the median, but by 19 to 28 in copper, TiN and AuAl₂, and in an earlier test by 38 in VN."}, "notes": ["The spectrum is that of independent particles, without local fields or spin–orbit coupling. The free electrons' damping isn't calculated, but taken as 0.1 eV. The transitions between bands are smeared by 0.1 eV, and their lifetimes, which would smooth peaks and dips, are left out.", "A reflectance is a flat surface's at normal incidence, and the colour is that of its mirror reflection in daylight. They and ε are means over polarisations. The film is free-standing and has that mean ε, and the sunlight is AM1.5G. The sphere is far smaller than the wavelength, and a value for a range is a mean over photon energy.", "The lowest plasmon is taken as the first energy at which ε₁ rises through zero with an ε₂ under 2, or under 5 if that zero is sharp. The strongest peak of energy loss can lie far higher. Over 8 eV ε₁ often grazes zero, so the plasmon can be many eV wide, and another zero could have counted. Its energy hasn't been tested against measurement."], "structure": {"cell": {"a": 4.374, "c": 6.158}, "sites": [["Y", "1a", 0, 0, 0], ["Y", "1d", 0.5, 0.5, 0.5], ["Sn", "1b", 0, 0, 0.5], ["Te", "1c", 0.5, 0.5, 0]], "relaxed_in": "r²SCAN+rVV10", "starting_structure": "a calculated one, made by putting other elements into a structure from the Materials Project or the Crystallography Open Database and relaxing it with the learned potential PET-OMat"}, "values": {"unscreened_plasma_energy_of_free_electrons_eV": 2.72, "polarisation_of_plasmon_and_onset": "none, as they are those of the mean ε", "lowest_plasmon_eV": 14.58, "interband_onset_eV": null, "reflectance_percent": {"450 nm": 36, "550 nm": 36, "633 nm": 36, "650 nm": 36}, "permittivity_at_633_nm": {"ε1": 5.1, "ε2": 9.9}, "interband_ε2": {"0.5 eV": 24, "0.75 eV": 28, "1 eV": 18, "1.25 eV": 12, "1.5 eV": 10, "2 eV": 9.8, "3 eV": 9.0, "5 eV": 7.2}, "colour_CIELAB": {"L*": 67, "a*": 0, "b*": 0, "C*": 0}, "sunlight_absorbed_by_an_opaque_piece_percent": 58, "daylight_through_a_10_nm_film_percent": 41, "width_of_hyperbolic_range_eV": 0.0, "absorption_of_a_small_sphere_in_water_um2_per_um3": {"400 to 700 nm": 16, "700 to 1350 nm": 9.3}, "mean_interband_ε2_from_800_to_2500_nm": 19}, "ground_state": {"method": "r²SCAN+rVV10", "program": "dft", "energy_above_hull_meV_per_atom": 19, "magnetic_order": "none"}, "notes_on_the_results": {"notes": ["The free electrons' plasma energy is 2.72 eV (2.7 across c and 2.8 along c). The mean ε₁ first rises through zero at 0.47 eV, but with an ε₂ of 29 that is too damped to count as a plasmon. The lowest zero that is sharp, or has little loss, is the plasmon at 14.58 eV.", "Up to 8 eV, the mean ε₂ of the transitions between bands has local peaks of 29 at 0.7 eV and 7.6 at 6.6 eV. It is already over 1 at 0.3 eV, the lowest energy that is looked at, so no onset is given. A clear window, in which it stays under 1 just above the plasmon, is looked for only where the plasmon lies under 5 eV.", "At 633 nm, depending on the polarisation, it reflects 34% across c and 39% along c, a contrast of 5 points.", "The absorption of a small sphere of it in water has no strong, clear peak between 0.5 and 5 eV, but rises to 69 μm² per μm³ by 5 eV. The sphere's plasmon needs ε₁ near −3.5 and a small ε₂.", "From 4.58 eV to 5.29 eV, ε₁ is negative for one polarisation and positive for another, and that is the widest of several such stretches. But to count as hyperbolic it has to be larger in size than ε₂ in both, and no such range is 0.05 eV wide. Within that stretch it comes nearest at 4.62 eV, where ε is 0.81 + 9.2i across c and −1.2 + 12i along c.", "The remaining notes are on the crystal's structure and ground state.", "The crystal lies 19 meV per atom above another structure of this formula, one from Alexandria in space group I4_1/amd."]}, "run_times": {"this_property": ["r²SCAN+rVV10 single point with independent-particle optics (4 atoms, 490 k-points, 245-point k-mesh for the optics, 71 bands, k·p interpolation between the k-points): 25 s on 4 vCPUs (Intel Xeon)."]}}